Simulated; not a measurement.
{"formula": "Eu3Al2Ge4", "space_group": "C2/m", "property": "Mössbauer parameters", "of": {"nucleus": "151Eu"}, "method": {"name": "r²SCAN", "program": "dft", "known_error": "In our tests its isomer shifts missed 26 measured ones by 1.3 mm/s on average, of a range of 14."}, "notes": ["The parameters are for atoms at rest. Velocities are for the γ ray of 21.54 keV. The coupling is eQVzz, for the ground level's tabulated quadrupole moment Q of +903 mb (Stone, IAEA, INDC(NDS)-0833, 2021). A site's number counts its element's sites in the structure's order.", "The isomer shift is against EuF₃, from the density at the nucleus by a straight line that is fitted to the measured shifts of 26 sites. It spreads the shifts of Eu(II) about half as widely again as they are measured. For Eu(III) it has held only in oxides and a fluoride. Beside Cl and Br, r²SCAN left that ion partly divalent, and its shift 4 mm/s too low. We haven't compared this nucleus's calculated couplings with measured ones.", "Spin–orbit coupling is left out, which can move the gradients at and beside Eu. In our tests it moved some heavy elements' by next to nothing, and Bi's in Bi₂Se₃ by over half.", "The gradients are those of the magnetic state, whose order, uneven filling of the orbitals or slight distortion can give a site a gradient or an asymmetry that the structure's symmetry forbids.", "In a metal, Eu that is really trivalent or of intermediate valence can come out too nearly divalent, with a shift that is several mm/s too low.", "The remaining notes are on the crystal's structure and ground state.", "r²SCAN puts Eu's filled 4f levels too high, which narrows the gap of a compound of divalent Eu or closes it, and its volume can be 5% too small.", "r²SCAN can choose the wrong magnetic order in a metal."], "structure": {"cell": {"a": 12.123, "b": 4.167, "c": 8.741, "beta": 110.97}, "sites": [["Eu", "2a", 0, 0, 0], ["Eu", "4i", 0.3921, 0, 0.3142], ["Al", "4i", 0.2984, 0, 0.6508], ["Ge", "4i", 0.1008, 0, 0.3905], ["Ge", "4i", 0.2881, 0, 0.9447]], "relaxed_in": "r²SCAN", "starting_structure": "a calculated one from the Open Quantum Materials Database"}, "values": {"sites": {"Eu1": {"isomer_shift_mm_per_s": -10.0, "quadrupole_coupling_mm_per_s": -3.66, "Vzz_1e21_V_per_m2": -2.91, "asymmetry": 0.78, "Vzz_axis": "along b"}, "Eu2": {"isomer_shift_mm_per_s": -9.2, "quadrupole_coupling_mm_per_s": -7.09, "Vzz_1e21_V_per_m2": -5.64, "asymmetry": 0.64, "Vzz_axis": "along b"}}, "mean_isomer_shift_mm_per_s": -9.5}, "ground_state": {"method": "r²SCAN", "program": "dft", "energy_above_hull_meV_per_atom": 5, "magnetic_order": "ferromagnetic"}, "notes_on_the_results": {"notes": ["No hyperfine field is given, since in our tests at Eu and Gd its contact part was 3 to 8 times the whole measured field."]}, "run_times": {"this_property": ["r²SCAN single point with electric field gradients, 2 runs (9 atoms, spin-polarised): 87 s (972 k-points) and 3.0 min (1,920 k-points) on 16 vCPUs (AMD EPYC)."]}}